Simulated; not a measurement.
{"formula": "K2CaP2O6", "space_group": "C2/m", "property": "spin–orbit splittings at the band edges", "method": {"name": "r²SCAN with spin–orbit coupling", "program": "dft", "known_error": "In our tests on 11 semiconductors with no atom heavier than tellurium, r²SCAN's split-off energies were typically 5% under the measured ones (in Carrier and Wei, arXiv:cond-mat/0403409), while its gaps are usually too narrow, and its spin splittings have had only one test against measurement (Sakano et al., arXiv:1205.3005)."}, "notes": ["The bands, and so the gap, were made self-consistent with spin–orbit coupling, with no atom moved.", "The crystal has an inversion, which with time reversal keeps every level twofold, so no band's spins are split.", "Coordinates of k are in the reciprocal axes of the conventional cell.", "The remaining notes are on the crystal's structure and ground state.", "The gap in r²SCAN is typically 20 to 30% too narrow, by our tests."], "structure": {"cell": {"a": 10.001, "b": 5.751, "c": 6.708, "beta": 122.58}, "sites": [["K", "4i", 0.2147, 0, 0.6943], ["Ca", "2a", 0, 0, 0], ["P", "4i", 0.4555, 0, 0.3116], ["O", "4i", 0.2742, 0, 0.1772], ["O", "8j", 0.0213, 0.2786, 0.2673]], "relaxed_in": "r²SCAN", "starting_structure": "a calculated one from the Alexandria database"}, "values": {"r²SCAN_gap_without_the_coupling_eV": 5.7, "r²SCAN_gap_with_the_coupling_eV": 5.7, "valence_top_at": "zone-boundary point k = (0, 0, 0.5)", "conduction_bottom_at": "Γ", "valence_spin_splitting_meV": 0, "valence_spin_splitting_coefficient_α_eV_Å": 0, "conduction_spin_splitting_meV": 0, "conduction_spin_splitting_coefficient_α_eV_Å": 0}, "ground_state": {"method": "r²SCAN", "program": "dft", "energy_above_hull_meV_per_atom": 0, "magnetic_order": "none"}, "notes_on_the_results": {"notes": ["Without the coupling, neither edge is a threefold level that lies clear of the other bands, so no split-off energy is given."]}, "run_times": {"this_property": ["r²SCAN+SOC single point with band energies (11 atoms, 60 k-points, with a search for the band edges over many further k-points): 10 s on 16 vCPUs (AMD EPYC)."]}}